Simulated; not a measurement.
{"formula": "Y8Bi3Sb3", "space_group": "C2", "property": "Mössbauer parameters", "of": {"nucleus": "121Sb"}, "method": {"name": "r²SCAN+rVV10", "program": "dft", "known_error": "In our tests its isomer shifts missed 16 measured ones by 0.5 mm/s on average, and its quadrupole couplings missed 83 measured ones of various elements, three of them Sb's, by 10% in the median."}, "notes": ["The parameters are for atoms at rest. Velocities are for the γ ray of 37.13 keV. The coupling is eQVzz, for the ground level's tabulated quadrupole moment Q of −543 mb (Stone, IAEA, INDC(NDS)-0833, 2021). A site's number counts its element's sites in the structure's order.", "The hyperfine field rests on the calculated magnetic order, leaves out its orbital and dipolar parts, and isn't given as a value. At Sb in Pd₂MnSb it was 15% too large (Phys. Rev. C 13, OSTI 7362589).", "The isomer shift is against InSb, from the density at the nucleus by a straight line that is fitted to the measured shifts of 16 sites. In our tests that line put InSb itself at +0.47 mm/s, and not at zero. How well it ranks similar crystals hasn't been tested.", "Spin–orbit coupling is left out, which can move the gradients at and beside Bi and Sb. In our tests it moved some heavy elements' by next to nothing, and Bi's in Bi₂Se₃ by over half.", "The gradients are those of the magnetic state, whose order, uneven filling of the orbitals or slight distortion can give a site a gradient or an asymmetry that the structure's symmetry forbids.", "The remaining notes are on the crystal's structure and ground state.", "r²SCAN+rVV10 can give a metal moments that are too large, or that the real one lacks, and can choose the wrong order."], "structure": {"cell": {"a": 13.116, "b": 9.271, "c": 9.261, "beta": 134.89}, "sites": [["Y", "4c", 0.0754, 0, 0.3988], ["Y", "4c", 0.0762, 0.3556, 0.2574], ["Y", "4c", 0.1727, 0.6014, 0.7425], ["Y", "4c", 0.1774, 0.7493, 0.1068], ["Bi", "2a", 0, 0.0539, 0], ["Bi", "4c", 0.2493, 0.4252, 0.1231], ["Sb", "2b", 0, 0.2996, 0.5], ["Sb", "4c", 0.124, 0.6779, 0.3734]], "relaxed_in": "r²SCAN+rVV10", "starting_structure": "a guess, made by putting other elements into another crystal's structure, and relaxing or resizing it with learned potentials"}, "values": {"sites": {"Sb1": {"isomer_shift_mm_per_s": 1.69, "quadrupole_coupling_mm_per_s": -3.22, "Vzz_1e21_V_per_m2": 7.35, "asymmetry": 0.2, "Vzz_axis": "along b", "contact_hyperfine_field_T": null}, "Sb2": {"isomer_shift_mm_per_s": 1.66, "quadrupole_coupling_mm_per_s": -3.33, "Vzz_1e21_V_per_m2": 7.6, "asymmetry": 0.09, "Vzz_axis": "at 81° to its shortest bond (to Y)", "contact_hyperfine_field_T": null}}, "mean_isomer_shift_mm_per_s": 1.67}, "ground_state": {"method": "r²SCAN+rVV10", "program": "dft", "energy_above_hull_meV_per_atom": 46, "magnetic_order": "ferromagnetic"}, "notes_on_the_results": {"notes": ["At Sb1 the calculation gives a contact hyperfine field of −9.5 T, counted as positive along the crystal's net spin moment.", "At Sb2 the calculation gives a contact hyperfine field of −8.9 T, counted as positive along the crystal's net spin moment.", "By Löwdin's projections, Sb1's valence shell holds 1.50 s and 3.92 p electrons, of which the p orbital along the axis of Vzz holds 1.28 electrons, and the two across it 1.32 each on average; Sb2's valence shell holds 1.50 s and 3.92 p electrons, of which the p orbital along the axis of Vzz holds 1.28 electrons, and the two across it 1.32 each on average. These counts move charge from anions to cations, so they compare only between sites with like neighbours, and to about 0.03 electron. In our tests an imbalance of under 0.2 electron followed the gradient poorly. In a few test crystals an s electron was worth about −19 mm/s of shift, and a p electron +1."]}, "run_times": {"this_property": ["r²SCAN+rVV10 single point with electric field gradients, 2 runs (14 atoms, spin-polarised): 1.9 min (6×6×6 k-mesh) and 3.2 min (500 k-points) on 16 vCPUs (AMD EPYC).", "r²SCAN+rVV10 single point (14 atoms, 6×6×6 k-mesh, spin-polarised): 4.8 min on 16 vCPUs (Intel Xeon).", "Together these used 2.7 vCPU-hours."]}}